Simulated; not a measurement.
{"title": "Selective deposition: binding and first reactions of HfCpCl₃ [trichloro(cyclopentadienyl)hafnium] on bare Pt(111)", "notation": "A star marks what is bound to the surface. Cp is cyclopentadienyl.", "series": [{"series": "Selective deposition: HfCpCl₃ [trichloro(cyclopentadienyl)hafnium] on each surface", "what_changes": "the surface"}, {"series": "Selective deposition: each precursor on bare Pt(111)", "what_changes": "the precursor"}], "method": {"slab": "The slab was cut from the bulk crystal, with 4 atomic layers. The lowest 2 are held at the bulk's places. For this record DFT relaxed all but the 32 held atoms of the slab's 64 (Pt₆₄), in a periodic cell of 11.10 by 11.10 Å at 120° (1.07 nm²) that is 27.5 Å high.", "dft": "Plane-wave PAW DFT, with a cutoff of 570 eV (around which the plane waves fade out), a 3×3 mesh of k-points centred on Γ, Gaussian smearing of 0.2 eV and a dipole correction. Each gas is one molecule in a box, at the same cutoff. Structures were converged on r²SCAN+rVV10's own forces, to 0.03 eV/Å unless a doubt says otherwise, by our optimiser, in which a learned potential only chooses the next point. Each energy is then a single point with a search for lower electronic states, magnetic ones included. The values in optB88-vdW, rev-vdW-DF2 and RPBE are such single points on r²SCAN+rVV10's structures, and not those methods' own minima or saddles. RPBE has no dispersion term, so can put a state that dispersion binds, as it does a large adsorbed molecule, far too high.", "search_for_poses": "Poses of the whole molecule were proposed by the learned potential PET-MAD-S 1.6.0 and another learned potential, from 240 starts and by brief heating. DFT relaxed 6 of the lowest. The bound state is the lowest that stayed whole, of those and of the reactions' own starts, and a lower one may exist.", "search_for_reactions": "The sorts of reaction were chosen by rule, from the molecule's groups and the face's sites. Each was searched with the potential PET-MAD (PET-MAD-S 1.6, learned from r²SCAN without spin), with D3(BJ) added, from many docked starts at a few sites of each kind and from the lowest poses, by climbing from half-made bonds and by driving them. DFT followed the likeliest paths of the likeliest sorts, going by their tops and by how firmly their products are held. A product is its own path's, and a lower one may lie at another site. A saddle has a negative curvature in DFT, and was followed down on both sides. No barrier was searched for between the gas, the bound state and a path's own start. A lower path, or another reaction altogether, may exist.", "warnings": "The optimiser's points go through the program's interface for dynamics, which can warn of a trajectory's energy whenever the search jumps to an unrelated structure. A real change of electronic state at a given structure shows against its single point, and is then listed as a doubt.", "states": "All of these are r²SCAN+rVV10's, unless a key names another method. An atom's number is its place in the cell, and a bonded neighbour is any atom within about 1.3 times the sum of the covalent radii, which at a saddle can be a mere contact. Energies count from the surface before the step, with any arriving gas far away. An imaginary wavenumber is from DFT's curvature along a direction that the optimiser's model gave, so its size is a lower limit. Where a molecule has no bound empty level, its LUMO is a state of its box. A d band's centre is taken from 10 eV below the Fermi level to 5 eV above. The dipole is the whole cell's, and is positive where its positive end is on top. Positions are those of the molecule and the atoms that hold it, with the vacuum along +z."}, "known_errors": ["This method's transition states missed our check against measurements: r²SCAN+rVV10 put 18 of 19, mostly of small molecules on silicon and metals, lower against the gas than experiments do, and was off by 0.38 eV on average (76% of their mean size, or 3.7 decades in a rate at 250 °C), and rev-vdW-DF2 by 0.30 eV (59%). A second check judged r²SCAN+rVV10's mean errors by pass marks that we fixed beforehand. Its measurements are mostly of small molecules, and its desorptions mostly of weakly bound ones, near 200 K. The 55 free-energy barriers to desorption from metals were 22% off, mostly too high, which passes, but is no better than guessing one value for all (rev-vdW-DF2 was 30% off, mostly too low, and misses). Without Au and Ag r²SCAN+rVV10's error is 32%, which would miss. The 31 on bare oxides and graphite were 18% off, which passes (rev-vdW-DF2 was 29% off, and misses). The 20 prefactors of desorption were 1.5 decades off, mostly too high, which only just passes, but is no better than guessing one value for all. The 16 free-energy barriers to a first reaction on metals were 26% off, mostly too low, which misses (rev-vdW-DF2 was 26% off, mostly too low, and misses). The 14 free-energy barriers to a layer's decomposition on metals were 51% off, mostly too high, which misses, and is no better than guessing one value for all (rev-vdW-DF2 was 50% off, and misses). The worst was four times too high, in a perfect layer that left its fragments no free site, and 3 more layers gave no value. The 10 chances that a precursor reacts at a collision were 4.2 decades off, too high in 8, which misses, and is no better than guessing one value for all (rev-vdW-DF2 was 4.0 decades off, too high in 8, and misses). About half of those references are our estimates from the dose that saturates a face, whereas the calculation is for its best site. The 12 chances that H₂ or CH₄ reacts at a collision with a metal were 1.6 decades off, too high in 12, which passes (rev-vdW-DF2 was 1.0 decades off, too high in 10, and passes). The 43 full layers' densities were 27% off, which misses. On metals the outcome was right for 42 of 43 molecules that react on heating, and 18 of 27 that leave whole, which misses. Another 5 of its slowest cases hadn't ended. No rate was checked for a precursor of Mo, Ru or Hf, on a native oxide, or for any precursor on a layer.", "In r²SCAN+rVV10, 39 bound states moved by 0.02 eV on average (1% of the binding), and by 0.2 eV at most. The tops of 34 fastest reactions moved by 0.11 eV (11% of the barrier): four were lower by 0.1 to 0.5 eV, and three were higher, the worst by 0.8 and 1.2 eV. Once a slower reaction's top fell by 0.5 eV, which made it the fastest. Both searches share their potentials and their rules for sites, so they can miss the same path.", "Outside the rates, energies are electronic ones, extrapolated to no smearing, with no zero-point, thermal or entropy terms and no spin–orbit coupling. They hold for this slab and coverage, and the slab's size wasn't varied for this case.", "The face is one ideal slab, without steps, defects or impurities other than any that its description names, and it carries one such molecule in each cell.", "These are calculated steps on ideal slabs, and no forecast of whether or where a film grows, even where the methods agree. A rule that we built on such steps called 22 of 50 published cases of selective deposition rightly (44%), where always saying “no selectivity” gets 25."], "doubts": ["Some of these results are doubtful; see the notes after them."], "binding": {"value": {"quantity": "adsorption energy, which is negative where it binds. With its sign turned it's the barrier to desorption, if none lies in the way of adsorption", "eV": {"r²SCAN+rVV10": -2.0, "optB88-vdW": -1.52, "rev-vdW-DF2": -1.48, "RPBE": 0.63}, "agreement": "The slab's 3 methods with dispersion agree on the sign, and span 0.52 eV, or 26% of r²SCAN+rVV10's value. RPBE, without dispersion, has the opposite sign to r²SCAN+rVV10."}, "relaxed_poses_above_the_lowest_in_r²SCAN+rVV10_eV": "0.00, 0.00, 0.02, 0.03, 0.03, 0.11. These are the relaxations' own energies, before any search for a lower magnetic state.", "held_by": "2 bonds between its Hf and the face's Pt and 3 bonds between its Cl and the face's Pt", "shortest_distances_Å": {"its Hf to the face's Pt": 2.56, "its Cl to the face's Pt": 2.37}, "its_most_stretched_bond": "Hf–Cl, by 11%", "states": {"the surface alone": {"bonded_neighbours_Å": {"Pt49": "9 Pt at 2.78 to 2.79", "Pt54": "9 Pt at 2.78 to 2.79"}, "bader_charges_e": {"Pt49": -0.05, "Pt54": -0.05}, "work_function_eV": 5.82, "d_band_centres_from_the_fermi_level_eV": {"Pt49": -2.43, "Pt54": -2.42}, "dipole_e_Å": 0.0}, "the free molecule": {"bonded_neighbours_Å": {"Hf65": "Cl78 2.33, Cl76 2.33, Cl77 2.33, C66 2.47, C69 2.48, C68 2.48, C67 2.48, C70 2.48", "Cl76": "Hf65 2.33"}, "bader_charges_e": {"Hf65": 2.33, "Cl76": -0.63}, "homo_lumo_gap_eV": {"r²SCAN+rVV10": 4.69}}, "the bound molecule": {"bonded_neighbours_Å": {"Pt49": "Cl76 2.37, 9 Pt at 2.76 to 2.85", "Pt54": "Hf65 2.56, 9 Pt at 2.71 to 2.90", "Hf65": "C69 2.48, C68 2.48, C70 2.51, C67 2.51, C66 2.53, Cl78 2.49, Cl76 2.58, Cl77 2.58, Pt54 2.56, Pt53 3.11", "Cl76": "Pt49 2.37, Hf65 2.58"}, "bader_charges_e": {"Pt49": 0.08, "Pt54": -0.4, "Hf65": 2.22, "Cl76": -0.51, "sum over the atoms from the gas": 0.25}, "work_function_eV": 4.8, "dipole_e_Å": 0.61}}, "vibrations": {"method": "r²SCAN+rVV10, harmonic, with imaginary wavenumbers written as negative", "moving_atoms": "C5H5Cl3Hf", "zero_point_energy_less_the_reactants_eV": 0.02, "wavenumbers_per_cm": [3239, 3235, 3223, 3211, 3170, 1468, 1458, 1389, 1387, 1283, 1147, 1084, 1082, 1039, 1027, 935, 924, 860, 856, 846, 839, 822, 620, 619, 295, 281, 278, 274, 248, 246, 214, 212, 165, 145, 126, 117, 105, 64, 53, 36, 29, 22]}, "positions_Å": "Pt49 -0.03 6.38 12.86; Pt53 2.80 6.36 12.94; Pt54 1.35 8.87 12.91; Pt58 4.20 8.83 12.85; Hf65 1.78 8.10 15.31; C66 0.58 10.15 16.20; C67 -0.08 9.02 16.72; C68 0.82 8.34 17.59; C69 2.04 9.05 17.59; C70 1.90 10.17 16.72; H71 0.17 10.86 15.50; H72 -1.09 8.72 16.49; H73 0.62 7.43 18.13; H74 2.94 8.78 18.13; H75 2.65 10.90 16.48; Cl76 -0.15 6.38 15.23; Cl77 4.23 8.93 15.22; Cl78 3.03 5.95 15.43"}, "reactions": [{"sort": "scission of its Hf–C₅H₅ bond", "equation": "HfCpCl₃ → HfCl₃* + C₅H₅*", "reacting_bonds": {"where_the_path's_search_began": "over one Pt atom", "bonds_to_break": ["Hf65–C66", "Hf65–C67", "Hf65–C68", "Hf65–C69", "Hf65–C70"], "pairs_that_the_search_drew_together": ["Hf65–Pt60", "C66–Pt60"]}, "outcome": "Two saddles were found on the path.", "doubts": ["Some of these results are doubtful; see the notes after them."], "values": [{"quantity": "barrier, from the bound molecule to the highest saddle", "eV": {"r²SCAN+rVV10": 0.65, "optB88-vdW": 0.69, "rev-vdW-DF2": 0.67, "RPBE": 0.98}, "agreement": "The slab's 3 methods with dispersion span 0.04 eV, or 6% of r²SCAN+rVV10's value."}, {"quantity": "energy of the highest saddle, from the reactants apart", "eV": {"r²SCAN+rVV10": -1.35, "optB88-vdW": -0.83, "rev-vdW-DF2": -0.81, "RPBE": 1.61}, "agreement": "The slab's 3 methods with dispersion agree on the sign, and span 0.54 eV, or 40% of r²SCAN+rVV10's value. RPBE, without dispersion, has the opposite sign to r²SCAN+rVV10."}, {"quantity": "reaction energy with all the products on the surface, from the reactants apart", "eV": {"r²SCAN+rVV10": -3.54, "optB88-vdW": -2.91, "rev-vdW-DF2": -2.93, "RPBE": -0.57}, "agreement": "The slab's 3 methods with dispersion agree on the sign, and span 0.63 eV, or 18% of r²SCAN+rVV10's value. RPBE, without dispersion, has the same sign as r²SCAN+rVV10."}], "notes": ["Where two minima follow each other on the path, the saddle between them wasn't located. They can differ in conformation or in bonding."], "states": [{"state": "the path's start", "is": "a minimum", "energy_eV": -2.0, "lengths_Å": {"Hf65–C66": 2.51, "Hf65–C67": 2.48, "Hf65–C68": 2.48, "Hf65–C69": 2.51, "Hf65–C70": 2.54, "Hf65–Pt60": 4.14, "C66–Pt60": 4.17}, "bonded_neighbours_Å": {"Pt60": "9 Pt at 2.73 to 2.80", "Hf65": "C67 2.48, C68 2.48, C66 2.51, C69 2.51, C70 2.54, Cl78 2.49, Cl76 2.58, Cl77 2.58, Pt61 2.56, Pt49 3.12", "C66": "H71 1.08, C70 1.41, C67 1.42, Hf65 2.51", "C67": "H72 1.08, C68 1.41, C66 1.42, Hf65 2.48", "C68": "H73 1.08, C67 1.41, C69 1.42, Hf65 2.48", "C69": "H74 1.08, C70 1.41, C68 1.42, Hf65 2.51", "C70": "H75 1.08, C66 1.41, C69 1.41, Hf65 2.54"}, "bader_charges_e": {"Pt60": -0.06, "Hf65": 2.22, "C66": -0.15, "C67": -0.17, "C68": -0.17, "C69": -0.15, "C70": -0.15, "sum over the atoms from the gas": 0.24}, "work_function_eV": 4.8, "dipole_e_Å": 0.6, "other_bonds_since_the_reactants": "Pt49–Hf65, Pt49–Cl78, Pt50–Cl77, Pt61–Hf65 and Pt64–Cl76 formed"}, {"state": "saddle 1", "is": "a saddle", "energy_eV": -1.35, "lengths_Å": {"Hf65–C66": 2.87, "Hf65–C67": 2.47, "Hf65–C68": 2.47, "Hf65–C69": 2.87, "Hf65–C70": 3.14, "Hf65–Pt60": 4.01, "C66–Pt60": 3.37}, "imaginary_wavenumber_per_cm": 98, "bonded_neighbours_Å": {"Pt60": "9 Pt at 2.71 to 2.80", "Hf65": "Pt61 2.47, Pt49 3.11, Pt50 3.41, Pt64 3.43, C67 2.47, C68 2.47, C66 2.87, Cl78 2.47, Cl77 2.55, Cl76 2.55", "C66": "H71 1.08, C67 1.40, C70 1.43, Hf65 2.87", "C67": "H72 1.08, C66 1.40, C68 1.44, Hf65 2.47", "C68": "H73 1.08, C69 1.40, C67 1.44, Hf65 2.47", "C69": "H74 1.08, C68 1.40, C70 1.44", "C70": "H75 1.11, C66 1.43, C69 1.44, Pt57 2.29"}, "bader_charges_e": {"Pt60": -0.05, "Hf65": 2.21, "C66": -0.07, "C67": -0.21, "C68": -0.21, "C69": -0.07, "C70": -0.14, "sum over the atoms from the gas": 0.28}, "work_function_eV": 4.66, "dipole_e_Å": 0.69, "other_bonds_since_the_reactants": "Pt49–Hf65, Pt49–Cl78, Pt50–Hf65, Pt50–Cl77, Pt57–C70, Pt61–Hf65, Pt64–Hf65 and Pt64–Cl76 formed"}, {"state": "intermediate 1", "is": "a minimum", "energy_eV": -1.43, "lengths_Å": {"Hf65–C66": 3.17, "Hf65–C67": 2.55, "Hf65–C68": 2.56, "Hf65–C69": 3.19, "Hf65–C70": 3.58, "Hf65–Pt60": 4.07, "C66–Pt60": 3.21}, "other_bonds_since_the_reactants": "Pt49–Hf65, Pt49–Cl78, Pt50–Hf65, Pt50–Cl77, Pt57–C70, Pt61–Hf65, Pt64–Hf65 and Pt64–Cl76 formed"}, {"state": "intermediate 2", "is": "a minimum", "energy_eV": -1.84, "lengths_Å": {"Hf65–C66": 4.25, "Hf65–C67": 3.49, "Hf65–C68": 2.63, "Hf65–C69": 3.12, "Hf65–C70": 4.13, "Hf65–Pt60": 4.39, "C66–Pt60": 3.12}, "other_bonds_since_the_reactants": "Pt49–Hf65, Pt50–Hf65, Pt50–Cl77, Pt57–C70, Pt61–Hf65, Pt64–Hf65 and Pt64–Cl76 formed"}, {"state": "saddle 2", "is": "a saddle", "energy_eV": -1.81, "lengths_Å": {"Hf65–C66": 4.24, "Hf65–C67": 3.45, "Hf65–C68": 2.63, "Hf65–C69": 3.16, "Hf65–C70": 4.17, "Hf65–Pt60": 4.36, "C66–Pt60": 2.63}, "imaginary_wavenumber_per_cm": 40, "bonded_neighbours_Å": {"Pt60": "9 Pt at 2.73 to 2.87", "Hf65": "Cl78 2.37, Cl76 2.50, Cl77 2.50, Pt49 2.53, Pt61 2.71, Pt64 3.18, Pt50 3.32, C68 2.63", "C66": "H71 1.08, C67 1.38, C70 1.49", "C67": "H72 1.08, C66 1.38, C68 1.44", "C68": "H73 1.09, C69 1.39, C67 1.44, Hf65 2.63", "C69": "H74 1.08, C68 1.39, C70 1.47", "C70": "H75 1.10, C69 1.47, C66 1.49, Pt57 2.09"}, "bader_charges_e": {"Pt60": 0.0, "Hf65": 2.24, "C66": -0.07, "C67": -0.01, "C68": -0.21, "C69": -0.05, "C70": -0.06, "sum over the atoms from the gas": 0.51}, "work_function_eV": 5.16, "dipole_e_Å": 0.39, "other_bonds_since_the_reactants": "Pt49–Hf65, Pt50–Hf65, Pt50–Cl77, Pt57–C70, Pt61–Hf65, Pt64–Hf65 and Pt64–Cl76 formed"}, {"state": "intermediate 3", "is": "a minimum", "energy_eV": -1.83, "lengths_Å": {"Hf65–C66": 4.3, "Hf65–C67": 3.45, "Hf65–C68": 2.65, "Hf65–C69": 3.24, "Hf65–C70": 4.25, "Hf65–Pt60": 4.33, "C66–Pt60": 2.27}, "other_bonds_since_the_reactants": "Pt49–Hf65, Pt50–Hf65, Pt50–Cl77, Pt57–C70, Pt61–Hf65, Pt64–Hf65 and Pt64–Cl76 formed"}, {"state": "the path's end", "is": "a minimum", "energy_eV": -3.54, "lengths_Å": {"Hf65–C66": 4.69, "Hf65–C67": 5.28, "Hf65–C68": 4.15, "Hf65–C69": 4.96, "Hf65–C70": 4.92, "Hf65–Pt60": 4.8, "C66–Pt60": 3.01}, "bonded_neighbours_Å": {"Pt60": "C68 2.17, C67 2.22, 9 Pt at 2.76 to 2.92", "Hf65": "Cl78 2.35, Cl76 2.36, Cl77 2.37, Pt49 2.71, Pt52 2.77, Pt64 2.84", "C66": "H71 1.09, C67 1.48, C70 1.49, Pt56 2.09", "C67": "H72 1.08, C68 1.43, C66 1.48, Pt60 2.22", "C68": "H73 1.08, C67 1.43, C69 1.48, Pt60 2.17", "C69": "H74 1.08, C70 1.43, C68 1.48, Pt57 2.19", "C70": "H75 1.08, C69 1.43, C66 1.49, Pt57 2.20"}, "bader_charges_e": {"Pt60": 0.06, "Hf65": 2.28, "C66": -0.04, "C67": -0.06, "C68": -0.05, "C69": -0.06, "C70": -0.06, "sum over the atoms from the gas": 0.64}, "work_function_eV": 5.53, "dipole_e_Å": 0.16, "other_bonds_since_the_reactants": "Pt49–Hf65, Pt52–Hf65, Pt56–C66, Pt57–C69, Pt57–C70, Pt60–C67, Pt60–C68 and Pt64–Hf65 formed"}], "positions_Å": {"saddle 1": "Pt49 11.22 6.40 12.90; Pt50 9.78 8.86 12.87; Pt57 5.64 6.40 12.94; Pt60 6.97 3.96 12.77; Pt64 9.77 3.94 12.87; Hf65 9.06 6.42 15.14; C66 6.52 5.26 15.83; C67 7.41 5.70 16.83; C68 7.40 7.14 16.83; C69 6.51 7.56 15.83; C70 5.92 6.41 15.22; H71 6.29 4.23 15.59; H72 7.93 5.07 17.53; H73 7.91 7.78 17.53; H74 6.27 8.59 15.58; H75 4.85 6.40 14.91; Cl76 9.52 3.92 15.30; Cl77 9.52 8.92 15.31; Cl78 11.51 6.41 15.44", "the path's end": "Pt49 11.13 6.46 12.85; Pt52 12.50 4.02 12.91; Pt56 4.13 4.00 12.85; Pt57 5.58 6.47 12.96; Pt60 7.00 3.99 12.95; Pt64 9.76 4.02 12.84; Hf65 11.15 4.99 15.13; C66 4.68 4.31 14.84; C67 6.03 3.71 14.93; C68 7.01 4.75 14.98; C69 6.30 6.05 14.98; C70 4.90 5.78 14.94; H71 3.89 3.88 15.45; H72 6.20 2.70 15.28; H73 8.00 4.63 15.41; H74 6.75 6.94 15.39; H75 4.13 6.45 15.30; Cl76 10.22 3.05 16.08; Cl77 9.72 6.65 16.02; Cl78 13.03 5.38 16.48"}, "notes_on_the_results": {"doubts": ["Hf65–C67 parted between intermediate 1 and intermediate 2, where no saddle was located, so the saddles given are those of other parts of the step.", "Hf65–C68 parted between intermediate 3 and the path's end, where no saddle was located, so the saddles given are those of other parts of the step.", "Another proposed path, which might be lower, came to nothing in DFT. It reacted in another way first.", "The program warned of the electronic state or energy of the surface before the step (unconfirmed nonmagnetic state).", "The program warned of the electronic state or energy of the path's start (unconfirmed nonmagnetic state).", "The program warned of the electronic state or energy of saddle 1 (unconfirmed nonmagnetic state).", "The program warned of the electronic state or energy of intermediate 1 (unconfirmed nonmagnetic state).", "The program warned of the electronic state or energy of intermediate 2 (unconfirmed nonmagnetic state).", "The program warned of the electronic state or energy of saddle 2 (unconfirmed nonmagnetic state).", "The program warned of the electronic state or energy of intermediate 3 (unconfirmed nonmagnetic state).", "The program warned of the electronic state or energy of the path's end (unconfirmed nonmagnetic state)."]}}, {"sort": "scission of its Hf–Cl bond", "equation": "HfCpCl₃ → Hf(C₅H₅)Cl₂* + Cl*", "reacting_bonds": {"where_the_path's_search_began": "with the molecule's Hf brought to a Pt atom bonded to nine Pt, and its Cl to a Pt atom bonded to nine Pt", "bonds_to_break": ["Hf65–Cl76"], "pairs_that_the_search_drew_together": ["Hf65–Pt60", "Cl76–Pt57"]}, "outcome": "One saddle was found on the path.", "doubts": ["Some of these results are doubtful; see the notes after them."], "values": [{"quantity": "barrier, from the bound molecule to the highest saddle", "eV": {"r²SCAN+rVV10": 0.22, "optB88-vdW": 0.21, "rev-vdW-DF2": 0.22, "RPBE": 0.19}, "agreement": "The slab's 3 methods with dispersion span 0.01 eV, or 5% of r²SCAN+rVV10's value."}, {"quantity": "energy of the highest saddle, from the reactants apart", "eV": {"r²SCAN+rVV10": -1.78, "optB88-vdW": -1.31, "rev-vdW-DF2": -1.26, "RPBE": 0.82}, "agreement": "The slab's 3 methods with dispersion agree on the sign, and span 0.52 eV, or 29% of r²SCAN+rVV10's value. RPBE, without dispersion, has the opposite sign to r²SCAN+rVV10."}, {"quantity": "reaction energy with all the products on the surface, from the reactants apart", "eV": {"r²SCAN+rVV10": -2.12, "optB88-vdW": -1.58, "rev-vdW-DF2": -1.56, "RPBE": 0.59}, "agreement": "The slab's 3 methods with dispersion agree on the sign, and span 0.56 eV, or 26% of r²SCAN+rVV10's value. RPBE, without dispersion, has the opposite sign to r²SCAN+rVV10."}], "notes": ["In the potential, 5 of the 34 paths that were found reached the product with no saddle."], "states": [{"state": "the saddle", "is": "a saddle", "energy_eV": -1.78, "lengths_Å": {"Hf65–Cl76": 3.42, "Hf65–Pt60": 2.57, "Cl76–Pt57": 2.32}, "imaginary_wavenumber_per_cm": 62, "bonded_neighbours_Å": {"Pt57": "Cl76 2.32, 9 Pt at 2.77 to 2.84", "Pt60": "Hf65 2.57, 9 Pt at 2.72 to 2.89", "Hf65": "Cl77 2.43, Cl78 2.45, C66 2.46, C67 2.47, C70 2.48, C69 2.51, C68 2.51, Pt60 2.57, Pt64 3.02, Pt61 3.09", "Cl76": "Pt57 2.32"}, "bader_charges_e": {"Pt57": 0.12, "Pt60": -0.38, "Hf65": 2.2, "Cl76": -0.45, "sum over the atoms from the gas": 0.27}, "work_function_eV": 4.9, "dipole_e_Å": 0.54, "other_bonds_since_the_reactants": "Pt61–Hf65, Pt61–Cl77, Pt64–Hf65 and Pt64–Cl78 formed"}, {"state": "the path's end", "is": "a minimum", "energy_eV": -2.12, "lengths_Å": {"Hf65–Cl76": 4.78, "Hf65–Pt60": 2.78, "Cl76–Pt57": 2.48}, "bonded_neighbours_Å": {"Pt57": "Cl76 2.48, 9 Pt at 2.66 to 2.96", "Pt60": "9 Pt at 2.73 to 2.84, Hf65 2.78", "Hf65": "Cl78 2.40, Cl77 2.53, C69 2.48, C68 2.48, C70 2.48, C67 2.50, C66 2.50, Pt60 2.78, Pt64 2.79, Pt59 2.82", "Cl76": "Pt53 2.48, Pt57 2.48, Pt56 2.51"}, "bader_charges_e": {"Pt57": 0.05, "Pt60": -0.26, "Hf65": 2.19, "Cl76": -0.35, "sum over the atoms from the gas": 0.27}, "work_function_eV": 5.04, "dipole_e_Å": 0.45, "other_bonds_since_the_reactants": "Pt53–Cl76, Pt56–Cl76, Pt59–Hf65, Pt61–Cl77 and Pt64–Hf65 formed"}], "notes_on_the_results": {"doubts": ["The program warned of the electronic state or energy of the surface before the step (unconfirmed nonmagnetic state).", "The program warned of the electronic state or energy of the path's start (unconfirmed nonmagnetic state).", "The program warned of the electronic state or energy of the saddle (unconfirmed nonmagnetic state).", "The program warned of the electronic state or energy of the path's end (unconfirmed nonmagnetic state)."]}}, {"sort": "scission of one of its C–H bonds", "equation": "HfCpCl₃ → C₅H₄Cl₃Hf* + H*, by C–H scission", "reacting_bonds": {"where_the_path's_search_began": "at a C bonded to two C, one H and one Hf, with the molecule's H brought to a Pt atom bonded to nine Pt, and its C to a Pt atom bonded to nine Pt", "bonds_to_break": ["C66–H71"], "pairs_that_the_search_drew_together": ["H71–Pt55", "C66–Pt54"]}, "outcome": "One saddle was found on the path. The product has a lower form, which a learned potential found and DFT relaxed, and the way to it wasn't calculated. The reaction energy is that form's.", "doubts": ["Some of these results are doubtful; see the notes after them."], "values": [{"quantity": "barrier, from the bound molecule to the highest saddle", "eV": {"r²SCAN+rVV10": 0.71, "optB88-vdW": 0.78, "rev-vdW-DF2": 0.7, "RPBE": 0.84}, "agreement": "The slab's 3 methods with dispersion span 0.08 eV, or 11% of r²SCAN+rVV10's value."}, {"quantity": "energy of the highest saddle, from the reactants apart", "eV": {"r²SCAN+rVV10": -1.28, "optB88-vdW": -0.74, "rev-vdW-DF2": -0.78, "RPBE": 1.48}, "agreement": "The slab's 3 methods with dispersion agree on the sign, and span 0.54 eV, or 42% of r²SCAN+rVV10's value. RPBE, without dispersion, has the opposite sign to r²SCAN+rVV10."}, {"quantity": "reaction energy with all the products on the surface, from the reactants apart", "eV": {"r²SCAN+rVV10": -2.16, "optB88-vdW": -1.53, "rev-vdW-DF2": -1.55, "RPBE": 0.6}, "agreement": "The slab's 3 methods with dispersion agree on the sign, and span 0.63 eV, or 29% of r²SCAN+rVV10's value. RPBE, without dispersion, has the opposite sign to r²SCAN+rVV10."}], "notes": ["In the potential, 1 of the 31 paths that were found reached the product with no saddle."], "states": [{"state": "the saddle", "is": "a saddle", "energy_eV": -1.28, "lengths_Å": {"C66–H71": 1.52, "H71–Pt55": 1.65, "C66–Pt54": 2.08}, "imaginary_wavenumber_per_cm": 655, "bonded_neighbours_Å": {"Pt54": "C66 2.08, 9 Pt at 2.72 to 2.91, Hf65 2.95", "Pt55": "H71 1.65, 9 Pt at 2.72 to 2.89", "C66": "C67 1.44, C70 1.44, Pt54 2.08, Hf65 2.42", "H71": "Pt55 1.65"}, "bader_charges_e": {"Pt54": -0.04, "Pt55": -0.06, "C66": -0.27, "H71": 0.12, "sum over the atoms from the gas": 0.27}, "work_function_eV": 5.18, "dipole_e_Å": 0.38, "other_bonds_since_the_reactants": "Pt49–Cl76, Pt53–Hf65, Pt54–Hf65 and Pt58–Cl77 formed"}, {"state": "the settled product", "bonded_neighbours_Å": {"Pt54": "C66 1.99, 9 Pt at 2.76 to 2.95", "Pt55": "H71 1.86, 9 Pt at 2.74 to 2.84", "C66": "C70 1.43, C67 1.43, Pt54 1.99, Hf65 2.53", "H71": "Pt56 1.84, Pt60 1.86, Pt55 1.86"}, "bader_charges_e": {"Pt54": 0.1, "Pt55": -0.02, "C66": -0.19, "H71": -0.06}, "work_function_eV": 5.42, "dipole_e_Å": 0.23}], "notes_on_the_results": {"doubts": ["The program warned of the electronic state or energy of the surface before the step (unconfirmed nonmagnetic state).", "The program warned of the electronic state or energy of the path's start (unconfirmed nonmagnetic state).", "The program warned of the electronic state or energy of the saddle (unconfirmed nonmagnetic state).", "The program warned of the electronic state or energy of the path's end (unconfirmed nonmagnetic state).", "The program warned of the electronic state or energy of the settled product (unconfirmed nonmagnetic state)."]}}], "rates": {"about": "Rates are by transition-state theory, from each named method's energies on r²SCAN+rVV10's structures, with a value for each temperature. The spread is the range of the methods' logarithms. rev-vdW-DF2 and optB88-vdW are close kin, so their agreement shows little. Gases are ideal, with their translation, rigid rotation, symmetry number and spin. Calculated vibrations are r²SCAN+rVV10's harmonic ones, of the whole molecule and of the surface's light atoms that it engages. A small imaginary one counts as real, and any under 50 cm⁻¹ is raised to that. Estimated vibrations come from a rule of ours, which turns a gas's rigid motions into soft vibrations and is fitted to calculated ones, so their prefactors are only typical ones. On 919 calculated states, most of them outside that fit, it misses the free energy's thermal part by 12% on average (about 13-fold in a rate at 280 °C), and by far more with bulky ligands, so it's shifted to match a like calculated state where there is one. Every site is taken to cover 0.2 nm², to match the calculated one, to ignore its neighbours and to trap each molecule that strikes it while it's empty. Desorption follows from that by detailed balance. “At once” marks a constant over kT/h, about 10¹³ s⁻¹, where this theory fails and no spread is given. A reaction's rate is how fast an unreacted site is converted for good, if that were its only reaction. A product can fall back until its by-product leaves, or until a further step uses it up, which is assumed to take a second. Only the time that a site spends unreacted is counted, so a rate can exceed that step's. An H atom that splits off an arriving molecule on a metal is assumed not to return. The rate includes the wait for a molecule, so it can't exceed the collisions, and methods that all reach that limit may still differ on the barrier. Tunnelling, other conformers and a weakly bound molecule's free gliding are left out, so the spread isn't the whole error. These are single steps on an ideal face, and not rates of growth.", "celsius": [150, 250, 350, 450], "gas_pressure_Pa": 10, "log10_collisions_with_a_site_per_second": [4.1, 4.1, 4.1, 4.0], "the_whole_molecule": {"vibrations": "calculated", "entropy_of_adsorption_J_per_mol_K_at_250_C_and_1_bar": -205, "desorption": {"log10_prefactor_per_second_at_250_C": 18.6, "arrhenius_activation_energy_eV_at_250_C": {"r²SCAN+rVV10": 1.89, "rev-vdW-DF2": 1.38, "optB88-vdW": 1.42}, "log10_rate_constant_per_second": {"r²SCAN+rVV10": [-4.0, 0.3, 3.3, 5.3], "rev-vdW-DF2": [2.2, 5.3, 7.4, 8.9], "optB88-vdW": [1.7, 4.9, 7.1, 8.7], "spread": [6.2, 5.0, 4.1, 3.6]}}, "log10_share_of_sites_taken_if_it_did_not_react": {"r²SCAN+rVV10": [0.0, 0.0, -0.1, -1.3], "rev-vdW-DF2": [0.0, -1.3, -3.4, -4.9], "optB88-vdW": [0.0, -0.9, -3.1, -4.6], "spread": [0.0, 1.3, 3.3, 3.6]}}, "reactions": [{"equation": "HfCpCl₃ → HfCl₃* + C₅H₅*", "vibrations": "calculated and estimated", "over_its_transition_state_from_the_bound_molecule": {"log10_prefactor_per_second_at_250_C": 12.7, "arrhenius_activation_energy_eV_at_250_C": {"r²SCAN+rVV10": 0.65, "rev-vdW-DF2": 0.66, "optB88-vdW": 0.69}, "log10_rate_constant_per_second": {"r²SCAN+rVV10": [5.0, 6.4, 7.5, 8.2], "rev-vdW-DF2": [4.8, 6.3, 7.4, 8.1], "optB88-vdW": [4.5, 6.1, 7.2, 7.9], "spread": [0.5, 0.3, 0.3, 0.3]}}, "log10_reverse_rate_constant_per_second": {"r²SCAN+rVV10": [-14.2, -9.2, -5.8, -3.3], "rev-vdW-DF2": [-13.2, -8.4, -5.1, -2.7], "optB88-vdW": [-12.8, -8.0, -4.8, -2.5], "spread": [1.4, 1.2, 1.0, 0.8]}, "log10_chance_that_a_colliding_molecule_reacts_before_it_leaves": {"r²SCAN+rVV10": [0.0, 0.0, 0.0, 0.0], "rev-vdW-DF2": [0.0, 0.0, -0.4, -0.9], "optB88-vdW": [0.0, 0.0, -0.3, -0.8], "spread": [0.0, 0.0, 0.4, 0.9]}, "log10_rate_per_site_per_second_if_it_were_the_only_reaction": {"r²SCAN+rVV10": [4.1, 4.1, 4.1, 4.0], "rev-vdW-DF2": [4.1, 4.0, 3.7, 3.1], "optB88-vdW": [4.0, 4.1, 3.8, 3.2], "spread": [0.1, 0.1, 0.4, 0.9]}}, {"equation": "HfCpCl₃ → Hf(C₅H₅)Cl₂* + Cl*", "note": "By r²SCAN+rVV10 at 150 °C its product mostly falls back, so its rate rests on the assumed further step, and would be higher if that is quicker, as when its parts move apart on the metal or one of them desorbs.", "vibrations": "calculated", "over_its_transition_state_from_the_bound_molecule": {"log10_prefactor_per_second_at_250_C": 12.7, "log10_rate_constant_per_second": {"r²SCAN+rVV10": [10.1, 10.6, 10.9, 11.2], "rev-vdW-DF2": [10.1, 10.6, 11.0, 11.2], "optB88-vdW": [10.2, 10.7, 11.0, 11.2], "spread": [0.1, 0.1, 0.1, 0.0]}}, "log10_rate_per_site_per_second_if_it_were_the_only_reaction": {"r²SCAN+rVV10": [2.2, 1.9, 1.7, 0.2], "rev-vdW-DF2": [1.7, 0.3, -2.0, -3.6], "optB88-vdW": [1.5, 0.4, -1.8, -3.5], "spread": [0.7, 1.6, 3.7, 3.8]}}, {"equation": "HfCpCl₃ → C₅H₄Cl₃Hf* + H*, by C–H scission", "note": "By r²SCAN+rVV10 at 150 °C its H could return within a second, so its rate holds only if that H is carried off.", "vibrations": "calculated and estimated", "over_its_transition_state_from_the_bound_molecule": {"log10_prefactor_per_second_at_250_C": 12.7, "log10_rate_constant_per_second": {"r²SCAN+rVV10": [4.9, 6.4, 7.4, 8.1], "rev-vdW-DF2": [5.0, 6.5, 7.5, 8.2], "optB88-vdW": [4.1, 5.7, 6.9, 7.7], "spread": [0.9, 0.8, 0.6, 0.5]}}, "log10_rate_per_site_per_second_if_it_were_the_only_reaction": {"r²SCAN+rVV10": [4.1, 4.1, 4.1, 4.0], "rev-vdW-DF2": [4.1, 4.1, 3.8, 3.2], "optB88-vdW": [3.8, 4.0, 3.6, 3.0], "spread": [0.3, 0.1, 0.5, 1.0]}}]}, "notes_on_the_results": {"doubts": ["The program warned of the electronic state or energy of the surface alone (unconfirmed nonmagnetic state).", "The program warned of the electronic state or energy of the bound molecule (unconfirmed nonmagnetic state)."]}, "run_times": ["placing of the adsorbate's starts, by geometry alone: 3 s on 4 vCPUs (AMD EPYC).", "relaxations with a learned potential, and not DFT, 2 runs (78 atoms): 2 to 31 s each on one shared H100.", "anneals by molecular dynamics, and relaxations with a learned potential, and not DFT, 4 runs (78 atoms): 18 to 121 s each on one shared H100.", "search for poses with the learned potential PET-MAD-S 1.6.0 and D3 (78 atoms): 735 s on 16 vCPUs (AMD EPYC).", "r²SCAN+rVV10 relaxation, with the learned potential PET-MAD choosing the steps, 8 runs (64 to 78 atoms): 112 to 319 s each on 16 vCPUs (AMD EPYC, Intel Xeon).", "r²SCAN+rVV10 single point, with a search for lower electronic states, 16 runs (64 to 78 atoms): 1,765 to 7,063 s each on 16 vCPUs (AMD EPYC, Intel Xeon).", "r²SCAN+rVV10 relaxation of a molecule in the DFT code, with the learned potential PET-MAD choosing the steps (14 atoms): 48 s on 8 vCPUs (Intel Xeon).", "r²SCAN+rVV10 single point of a molecule in the DFT code, with a search for lower electronic states (14 atoms): 78 s on 8 vCPUs (Intel Xeon).", "search for the step's paths with the learned potential PET-MAD and D3(BJ), 3 runs (78 atoms): 936 to 5,959 s each on 32 vCPUs (Intel Xeon).", "r²SCAN+rVV10 search for saddles and their ends in the DFT code, with the learned potential PET-MAD choosing the steps, 3 runs (78 atoms): 1,750 to 12,999 s each on 32 vCPUs (AMD EPYC, Intel Xeon).", "rev-vdW-DF2 single point of a molecule in the DFT code, with a search for lower electronic states (14 atoms): 71 s on 8 vCPUs (Intel Xeon).", "optB88-vdW single point of a molecule in the DFT code, with a search for lower electronic states (14 atoms): 76 s on 8 vCPUs (Intel Xeon).", "RPBE single point of a molecule in the DFT code, with a search for lower electronic states (14 atoms): 46 s on 8 vCPUs (Intel Xeon).", "rev-vdW-DF2 single point, with a search for lower electronic states, 3 runs (64 to 78 atoms): 295 to 2,123 s each on 16 vCPUs (AMD EPYC, Intel Xeon).", "optB88-vdW single point, with a search for lower electronic states, 3 runs (64 to 78 atoms): 292 to 1,278 s each on 16 vCPUs (AMD EPYC, Intel Xeon).", "RPBE single point, with a search for lower electronic states, 3 runs (64 to 78 atoms): 306 to 991 s each on 16 vCPUs (AMD EPYC, Intel Xeon).", "rev-vdW-DF2 single points on 3 structures in the DFT code, with a search for lower electronic states, 2 runs (78 atoms): 1,916 to 2,095 s each on 16 vCPUs (AMD EPYC, Intel Xeon).", "optB88-vdW single points on 3 structures in the DFT code, with a search for lower electronic states, 2 runs (78 atoms): 1,287 to 2,980 s each on 16 vCPUs (AMD EPYC, Intel Xeon).", "RPBE single points on 3 structures in the DFT code, with a search for lower electronic states, 2 runs (78 atoms): 1,322 to 2,537 s each on 16 vCPUs (AMD EPYC).", "rev-vdW-DF2 single points on 4 structures in the DFT code, with a search for lower electronic states (78 atoms): 3,484 s on 16 vCPUs (Intel Xeon).", "optB88-vdW single points on 4 structures in the DFT code, with a search for lower electronic states (78 atoms): 1,677 s on 16 vCPUs (AMD EPYC).", "RPBE single points on 4 structures in the DFT code, with a search for lower electronic states (78 atoms): 1,939 s on 16 vCPUs (AMD EPYC).", "r²SCAN+rVV10 force constants by finite differences in the DFT code, 9 runs (78 atoms): 1,249 to 4,140 s each on 16 vCPUs (AMD EPYC, Intel Xeon).", "r²SCAN+rVV10 force constants by finite differences in the DFT code (14 atoms): 1,036 s on 8 vCPUs (Intel Xeon)."]}